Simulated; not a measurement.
{"formula": "Sc2CoAu", "space_group": "P4/mmm", "property": "optical response and colour of a metal", "method": {"name": "r²SCAN", "program": "dft", "known_error": "In our tests on 21 metals, its reflectance near 633 nm missed the measured one by 4 percentage points in the median, but by 19 to 28 in copper, TiN and AuAl₂, and in an earlier test by 38 in VN."}, "notes": ["The spectrum is that of independent particles, without local fields or spin–orbit coupling. The free electrons' damping isn't calculated, but taken as 0.1 eV. The transitions between bands are smeared by 0.1 eV, and their lifetimes, which would smooth peaks and dips, are left out.", "A reflectance is a flat surface's at normal incidence, and the colour is that of its mirror reflection in daylight. They and ε are means over polarisations. The film is free-standing and has that mean ε, and the sunlight is AM1.5G. The sphere is far smaller than the wavelength, and a value for a range is a mean over photon energy. The dip is the lowest clear local minimum from 390 to 750 nm, and its place is only rough.", "r²SCAN puts the filled d bands of Au too high, so any transitions from them begin too low, in a true metal by some tenths of an eV. These are the figures of the magnetic order that is given, and can change much with that order. The plasma energy and colour can be far off if the moments are false.", "The lowest plasmon is taken as the first energy at which ε₁ rises through zero with an ε₂ under 2, or under 5 if that zero is sharp. The strongest peak of energy loss can lie far higher. Over 8 eV ε₁ often grazes zero, so the plasmon can be many eV wide, and another zero could have counted. Its energy hasn't been tested against measurement.", "The remaining notes are on the crystal's structure and ground state.", "r²SCAN can give a metal moments that are too large, or that the real one lacks, and can choose the wrong order."], "caution": "The crystal's structure or ground state is in some doubt; see the notes after the results.", "values": {"unscreened_plasma_energy_of_free_electrons_eV": 4.69, "least_unscreened_plasma_energy_over_polarisations_eV": 2.4, "polarisation_of_plasmon_and_onset": "across c", "lowest_plasmon_eV": 12.72, "interband_onset_eV": null, "reflectance_percent": {"450 nm": 45, "550 nm": 48, "633 nm": 44, "650 nm": 44}, "permittivity_at_633_nm": {"ε1": 2.2, "ε2": 12}, "dip_in_reflectance": {"wavelength_nm": 410, "reflectance_percent": 39}, "interband_ε2": {"0.5 eV": 13, "0.75 eV": 20, "1 eV": 36, "1.25 eV": 15, "1.5 eV": 14, "2 eV": 12, "3 eV": 10, "5 eV": 7.8}, "colour_CIELAB": {"L*": 73, "a*": -2, "b*": 3, "C*": 4}, "sunlight_absorbed_by_an_opaque_piece_percent": 45, "daylight_through_a_10_nm_film_percent": 33, "width_of_hyperbolic_range_eV": 0.27, "absorption_of_a_small_sphere_in_water_um2_per_um3": {"400 to 700 nm": 18, "700 to 1350 nm": 8.8}, "mean_interband_ε2_from_800_to_2500_nm": 21}, "structure": {"cell": {"a": 3.232, "c": 6.707}, "sites": [["Sc", "2g", 0, 0, 0.2288], ["Co", "1c", 0.5, 0.5, 0], ["Au", "1d", 0.5, 0.5, 0.5]], "relaxed_in": "r²SCAN", "starting_structure": "a calculated one from the Alexandria database"}, "ground_state": {"method": "r²SCAN", "program": "dft", "energy_above_hull_meV_per_atom": 0, "magnetic_order": "antiferromagnetic"}, "notes_on_the_results": {"notes": ["The free electrons' plasma energy is 4.69 eV (5.5 across c and 2.4 along c). The plasmon is given for light polarised across c, where the crystal conducts best. That polarisation's ε₁ first rises through zero at 1.46 eV, but with an ε₂ of 11 that is too damped to count as a plasmon. The lowest zero that is sharp, or has little loss, is the plasmon at 12.72 eV.", "Up to 8 eV, the mean ε₂ of the transitions between bands has local peaks of 40 at 0.9 eV and 13 at 3.5 eV. For light polarised across c, the ε₂ of the transitions between bands is already over 1 at 0.3 eV, the lowest energy that is looked at, so no onset is given. A clear window, in which it stays under 1 just above the plasmon, is looked for only where the plasmon lies under 5 eV.", "At 633 nm, by axis, ε is 4.7 + 12i across c and −2.8 + 13i along c. Depending on the polarisation, it reflects 40% across c and 51% along c, a contrast of 11 points.", "The absorption of a small sphere of it in water has no strong, clear peak between 0.5 and 5 eV, but rises to 64 μm² per μm³ by 5 eV. The sphere's plasmon needs ε₁ near −3.5 and a small ε₂.", "From 0.52 eV to 0.79 eV the crystal is hyperbolic: ε₁ is negative for one polarisation and positive for another, and in both larger in size than ε₂. The loss matters least at 0.64 eV, where ε is −70 + 18i across c and 49 + 27i along c. Its lower end is set by the positive ε₁, and just beyond it ε is 22 + 23i along c. Its upper end is set by the positive ε₁, and just beyond it ε is 67 + 69i along c.", "The remaining notes are on the crystal's structure and ground state.", "Against the structure on which the magnetic orders were first compared, the lowest one's relaxation strains the crystal by up to 3.1%."]}, "run_times": {"this_property": ["r²SCAN single point with independent-particle optics (8 atoms, 1,536 k-points, 768-point k-mesh for the optics, 132 bands, k·p interpolation between the k-points, spin-polarised): 81 s on 16 vCPUs (AMD EPYC)."]}}